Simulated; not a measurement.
{"formula": "RbAgHfSeS2", "space_group": "P2_1/m", "property": "relaxed structure and formation energy", "method": {"name": "r²SCAN+rVV10", "program": "dft"}, "notes": ["A learned potential took the relaxation's first steps, and DFT finished it. No distortion of lower symmetry was looked for, except any that an order of spins or orbitals brings, so the crystal may be unstable against one.", "The values with spin–orbit coupling rest on a further run, with no atom moved. All the others leave it out.", "The hull is built from a list of measured and predicted phases of these elements, in the same method. Most of those were relaxed by a learned potential and then loosely by DFT, which in a few left the potential's cell as it was.", "In our tests the cohesive energies of 22 transition metals missed by 0.4 eV per atom on average, and a compound carries its elements' errors in proportion.", "A label such as S1 counts that element's sites, in the structure's order.", "Our list of phases has no other structure of this formula, so none was compared.", "r²SCAN+rVV10 puts Cu's and Ag's filled d levels too high, so such a compound's gap is typically 0.6 to 1.1 eV too narrow, and can close."], "structure": {"cell": {"a": 8.329, "b": 3.878, "c": 9.743, "beta": 110.93}, "sites": [["Rb", "2e", 0.2356, 0.25, 0.2095], ["Ag", "2e", 0.4302, 0.25, 0.8934], ["Hf", "2e", 0.8161, 0.25, 0.3462], ["Se", "2e", 0.3938, 0.25, 0.6192], ["S", "2e", 0.7618, 0.25, 0.0768], ["S", "2e", 0.9691, 0.25, 0.6309]], "relaxed_in": "r²SCAN+rVV10", "before_relaxation": {"source": "a calculated one from the Open Quantum Materials Database", "space_group": "P2_1/m", "cell": {"a": 8.487, "b": 3.91, "c": 9.94, "beta": 111.71}, "sites": [["Rb", "2e", 0.238, 0.25, 0.2116], ["Ag", "2e", 0.4237, 0.25, 0.8931], ["Hf", "2e", 0.819, 0.25, 0.3446], ["Se", "2e", 0.3888, 0.25, 0.6224], ["S", "2e", 0.7627, 0.25, 0.0781], ["S", "2e", 0.9689, 0.25, 0.6281]]}}, "values": {"formation_energy_eV_per_atom": -1.345, "energy_above_hull_meV_per_atom": 0, "cohesive_energy_eV_per_atom": 4.6, "band_gap_eV": 1.23, "gap_is_direct": false, "least_direct_gap_eV": 1.32, "density_g_per_cm3": 5.82, "volume_Å3_per_atom": 24.49, "magnetic_order": "none", "formation_energy_with_spin_orbit_eV_per_atom": -1.343, "band_gap_with_spin_orbit_eV": 1.23, "least_direct_gap_with_spin_orbit_eV": 1.32, "dimensions_of_bonding": 3, "is_polar": false, "nearest_neighbours_Å": {"Hf–S": 2.5, "Ag–Se": 2.58, "Rb–S": 3.31}, "neighbours": {"Rb": "5 S (2 at 3.31, 2 at 3.40 and 1 at 3.69 Å) and 3 Se (2 at 3.52 and 1 at 3.73 Å)", "Ag": "1 Se at 2.58 Å, 3 S (2 at 2.59 and 1 at 2.70 Å), 2 Ag at 2.78 Å and 2 Hf at 3.16 Å [AgSeS₃ tetrahedron, angles 97 to 117°]", "Hf": "4 S (1 at 2.50, 2 at 2.59 and 1 at 2.61 Å), 2 Se at 2.71 Å and 2 Ag at 3.16 Å [HfS₄Se₂ octahedron, angles 81 to 104°]", "Se": "1 Ag at 2.58 Å, 2 Hf at 2.71 Å and 3 Rb (2 at 3.52 and 1 at 3.73 Å)", "S1": "1 Hf at 2.50 Å, 3 Ag (2 at 2.59 and 1 at 2.70 Å) and 3 Rb (2 at 3.40 and 1 at 3.69 Å)", "S2": "3 Hf (2 at 2.59 and 1 at 2.61 Å) and 2 Rb at 3.31 Å"}, "shortest_distances_of_other_pairs_Å": {"Rb–Ag": 3.81, "Rb–Rb": 3.88, "Hf–Hf": 3.88}, "lowest_mixture_of_other_formulas": [{"formula": "HfS2", "space_group": "P-3m1", "share_of_atoms": 0.333, "formation_energy_eV_per_atom": -1.806, "structure_is_from": "the Materials Project"}, {"formula": "RbAg3Se2", "space_group": "C2/m", "share_of_atoms": 0.333, "formation_energy_eV_per_atom": -0.509, "structure_is_from": "the Materials Project"}, {"formula": "Rb2HfSeS2", "space_group": "Cmcm", "share_of_atoms": 0.333, "formation_energy_eV_per_atom": -1.703, "structure_is_by_analogy": true}], "energy_above_that_mixture_meV_per_atom": -5}, "notes_on_the_results": {"notes": ["Through its 1 Se and 3 S, Ag shares edges with 2 Ag and 2 Hf, and corners with 2 Ag (Ag–S–Ag 97°) and 1 Hf. Through its 2 Se and 4 S, Hf shares edges with 2 Ag and 4 Hf, and a corner with 1 Ag. That count leaves out Rb.", "The formation energy is relative to bcc Rb, fcc Ag, hcp Hf, trigonal Se and orthorhombic S₈.", "No moments survive from a start with parallel spins.", "The band gap is indirect, from Γ to the zone-boundary point k = (0, 0, 0.5). The least direct gap lies at Γ. Here k is in the reciprocal axes of the conventional cell."], "on_the_method": {"known_error": "On compounds with a large volume per atom in our tests, it missed measured formation enthalpies by 0.06 eV per atom and volumes by 1.7% on average. Its competing phases and elements may have used any of our builds. Put on one zero, their energies agreed within 0.13 meV per atom in nine of ten, but about one magnetic run in fifty ended in another state."}}, "run_times": {"relaxation_and_ground_state": ["The learned potential PET-MAD, first guess at the structure, which DFT may not use (12 atoms): 14 s on 4 vCPUs (AMD EPYC).", "r²SCAN+rVV10 single point, 2 runs (12 atoms): 9 s (30 k-points) and 33 s (36 k-points, spin-polarised) on 4 vCPUs (Intel Xeon).", "r²SCAN+rVV10 single point (12 atoms, 140 k-points): 10 s on 16 vCPUs (Intel Xeon).", "r²SCAN+rVV10 relaxation (12 atoms, 36 k-points, 7 steps): 12 s on 16 vCPUs (Intel Xeon).", "r²SCAN+rVV10 single point with band energies (12 atoms, 36 k-points, bands at 88 k-points): 13 s on 16 vCPUs (Intel Xeon).", "r²SCAN+rVV10 single point with band energies, 2 runs (12 atoms, 36 k-points): 19 s (bands at 13 k-points) and 19 s (bands at 10 k-points) on 4 vCPUs (Intel Xeon).", "r²SCAN+rVV10+SOC single point with band energies (12 atoms, 30 k-points, bands at 13 k-points): 7 s on 16 vCPUs (AMD EPYC).", "Together these used 17 vCPU-minutes."]}}